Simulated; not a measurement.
{"material": "LaPt₅ on Ge(001)", "family": "metallic compounds on silicon and germanium", "design": {"semiconductor": "Ge", "face": "(001)", "contact": "LaPt5"}, "name": "LaPt₅ on Ge(001)", "semiconductor": "Ge", "semiconductor_face": "(001)", "contact": "LaPt5", "contact_structure": "relaxed from COD 1523073", "contact_space_group": "P6/mmm", "spin": "none, so any magnetic order is left out", "terminating_element": null, "segregated_element": null, "method": "Periodic cells of alternating semiconductor and contact, each with two interfaces and its own orientation of the contact, which takes the strain. The learned potential PET-MAD chose each cell's endings and arrangement. Our DFT code then relaxed all but the semiconductor's middle in r²SCAN (PAW, 480 eV). A barrier joins r²SCAN's Fermi level to the bulk's HSE06 band edges through the electrostatic potential in that middle, with spin–orbit coupling in the valence edge. It and the interface energy are means of the cell's two interfaces. The interface energy is against the bulk semiconductor and the strained contact, whose strain energy is the learned potential's, at the chemical potentials given, which are in the middle of any range that is left free, and against the pure element for any added atoms. That with no reservoir has each cell at the potentials that favour it least, of those that the two crystals allow. A relaxation has settled once its forces are under 0.12 eV/Å and the next step promises under 0.03 eV, or once they are under 0.35 eV/Å and two steps have gained under 0.03 eV.", "check_against_measurements": {"summary": "This method failed its comparison with measurements on such contacts. Against published barriers of 12 compound contacts on Si and Ge, half of them sputtered nitrides and most with one reading, it was 0.30 eV off (root mean square). The difference between two contacts was 0.36 eV off, which is worse than the 0.26 eV of predicting none, and had the right sign in only 7 of 18 pairs that differ by 0.2 eV or more. Three of the nitrides, including the worst miss, had an amorphous layer at the interface, which the calculation lacks, but it fails without them too. SiGe and interface energies are unchecked. So these values are this method's, and aren't known to be a real contact's.", "properties": {}}, "known_limit": "In the comparison with measurements, six of the seven contacts on Ge whose electron barriers were calculated under 0.35 eV measure 0.49 to 0.60 eV. So a low calculated electron barrier on Ge, or a high one for holes, is probably not a real contact's.", "notes": ["every interface is clean and at 0 K; the search lets the outer 3 to 4 Å of each crystal mix, which for a reactive metal can take up most or all of the contact, as that may be only 11 Å thick", "the search is short and can miss the lowest arrangement, and the barriers have no image lowering or band bending", "the k-mesh is shifted to leave out the zone's centre, so states at a band's very edge aren't sampled; a negative barrier means that the Fermi level lies in the band, and its size is rough", "VASP supplied the band edges' small steps from the k-mesh to the true extrema, and the spin–orbit shift"], "caution": "Some of these results are doubtful; see the notes after them.", "electron_barrier_eV": 0.65, "hole_barrier_eV": 0.0, "hse06_band_gap_eV": 0.65, "interface_energy_J_per_m2": 0.07, "interface_energy_with_no_reservoir_J_per_m2": 0.43, "values_are": "means over the cells", "cells_without_a_result": 0, "barrier_standard_error_eV": 0.07, "barrier_standard_error_is": "from the 0.14 eV by which such a contact's cells usually scatter", "chemical_potentials_against_the_elements_eV": {"Ge": 0.0, "La": -2.51, "Pt": -0.5}, "cells": [{"contact_face": "(11-20)", "contact_strains_percent": [2.2, -4.5], "area_angstrom2": 80.5, "formula": "Ge79La10Pt52", "electron_barrier_eV": 0.66, "hole_barrier_eV": -0.0, "interface_energy_J_per_m2": -0.09, "k_mesh": [4, 4, 1], "largest_force_eV_per_angstrom": 0.115, "relaxation_settled": true, "thickest_mixed_layer_angstrom": 4.2, "contact_atoms": 62, "contact_atoms_over_3.6_angstrom_from_the_semiconductors": 27, "structure_from_the_learned_potential": {"lattice_angstrom": [[4.013, 8.027, 0.0], [-8.027, 4.013, 0.0], [3.239, 3.114, 36.001]], "species": ["Pt", "Pt", "Pt", "Pt", "La", "La", "Ge", "Ge", "Pt", "Pt", "Ge", "Ge", "Pt", "Pt", "Pt", "Ge", "Pt", "Ge", "Pt", "Pt", "Ge", "Ge", "Pt", "Pt", "Ge", "Ge", "Pt", "Ge", "Ge", "Ge", "Ge", "Ge", "Ge", "Ge", "Ge", "Ge", "Ge", "Ge", "Ge", "Ge", "Ge", "Ge", "Ge", "Ge", "Ge", "Ge", "Ge", "Ge", "Ge", "Ge", "Ge", "Ge", "Ge", "Ge", "Ge", "Ge", "Ge", "Ge", "Ge", "Ge", "Ge", "Ge", "Ge", "Ge", "Ge", "Ge", "Ge", "Ge", "Ge", "Ge", "Ge", "Ge", "Ge", "Ge", "Ge", "Ge", "Ge", "Ge", "Ge", "Ge", "Ge", "Ge", "Ge", "Ge", "Ge", "Ge", "Ge", "Ge", "Ge", "Ge", "Ge", "Ge", "Pt", "Pt", "Ge", "Pt", "Ge", "Pt", "Pt", "Pt", "Ge", "Pt", "Ge", "La", "La", "Pt", "Pt", "Pt", "Pt", "Pt", "Pt", "Pt", "Pt", "Pt", "Pt", "La", "La", "Pt", "Pt", "Pt", "Pt", "La", "La", "Pt", "Pt", "Pt", "Pt", "Pt", "Pt", "Pt", "Pt", "Pt", "Pt", "La", "La", "Pt", "Pt", "Pt", "Pt", "Pt", "Pt"], "cartesian_positions_angstrom": [[-0.612, 3.858, -15.099], [1.202, 8.05, -15.042], [-5.101, 6.07, -14.9], [-2.683, 10.11, -14.733], [-1.872, 6.583, -13.867], [-3.578, 2.858, -13.93], [1.371, 3.537, -13.682], [-6.567, 4.324, -13.53], [-0.851, 1.2, -13.384], [-4.702, 8.955, -13.138], [2.128, 7.019, -13.102], [-1.965, 9.419, -12.48], [-0.823, 3.823, -12.34], [-4.636, 5.513, -12.238], [0.201, 8.114, -11.974], [-2.902, 4.241, -11.196], [1.732, 3.536, -11.125], [0.107, 1.62, -11.086], [-6.261, 3.588, -11.009], [-3.229, 7.764, -11.137], [-0.509, 5.886, -10.958], [-4.052, 10.034, -10.805], [-2.202, 1.997, -10.211], [1.72, 6.235, -10.119], [-0.653, 9.807, -10.116], [-4.958, 6.019, -9.742], [-2.447, 5.875, -9.427], [1.921, 4.299, -8.651], [1.984, 8.129, -8.636], [-1.974, 8.172, -8.639], [-5.957, 4.073, -8.526], [-2.009, 3.709, -8.416], [-4.023, 8.154, -7.203], [3.999, 8.075, -7.175], [0.013, 7.995, -7.125], [-4.004, 3.914, -7.017], [0.029, 3.962, -7.103], [-0.013, 9.948, -5.633], [-4.011, 6.065, -5.743], [-4.015, 10.099, -5.696], [0.024, 1.99, -5.676], [-0.005, 5.993, -5.704], [2.007, 6.02, -4.257], [-2.007, 2.007, -4.257], [-2.007, 6.02, -4.257], [-2.007, 10.033, -4.257], [-6.02, 6.02, -4.257], [2.007, 8.027, -2.838], [-2.007, 4.013, -2.838], [-2.007, 8.027, -2.838], [-6.02, 4.013, -2.838], [-6.02, 8.027, -2.838], [-4.013, 8.027, -1.419], [0.0, 0.0, -1.419], [0.0, 4.013, -1.419], [0.0, 8.027, -1.419], [-4.013, 4.013, -1.419], [-4.013, 10.033, 0.0], [0.0, 2.007, 0.0], [0.0, 6.02, 0.0], [0.0, 10.033, 0.0], [-4.013, 6.02, 0.0], [-2.007, 6.02, 1.419], [-2.007, 10.033, 1.419], [-6.02, 6.02, 1.419], [2.007, 6.02, 1.419], [-2.007, 2.007, 1.419], [-2.007, 8.027, 2.838], [-6.02, 4.013, 2.838], [-6.02, 8.027, 2.838], [2.007, 8.027, 2.838], [-2.007, 4.013, 2.838], [0.0, 4.013, 4.257], [0.0, 8.027, 4.257], [-4.013, 4.013, 4.257], [-4.013, 8.027, 4.257], [0.0, 0.0, 4.257], [-0.006, 6.057, 5.663], [-0.085, 10.021, 5.715], [-3.966, 5.969, 5.716], [-4.051, 10.019, 5.618], [0.071, 2.046, 5.771], [2.005, 6.31, 7.0], [-2.054, 2.187, 7.073], [-2.17, 9.879, 7.109], [-1.919, 6.008, 7.162], [-5.881, 5.905, 7.286], [2.339, 8.27, 8.441], [-2.658, 7.903, 8.545], [-6.315, 3.803, 8.528], [-1.694, 4.033, 8.64], [1.668, 4.919, 8.95], [-4.923, 6.991, 9.277], [0.202, 3.244, 9.927], [-3.697, 4.918, 10.021], [0.002, 0.194, 10.242], [-0.928, 8.782, 10.285], [1.212, 7.619, 10.452], [-5.332, 3.199, 10.729], [-3.099, 7.587, 11.132], [-6.12, 5.73, 11.245], [2.224, 4.872, 11.327], [-3.662, 10.103, 11.478], [-0.743, 5.739, 11.502], [-2.379, 2.23, 11.589], [-3.829, 5.159, 12.532], [-1.683, 9.293, 12.739], [2.594, 7.157, 12.794], [0.584, 3.006, 12.794], [-2.057, 6.848, 13.95], [-1.637, 4.161, 14.016], [0.376, 8.146, 14.052], [-3.991, 2.834, 14.122], [0.757, 5.475, 14.05], [-1.274, 1.465, 14.173], [-6.647, 4.122, 14.134], [-4.644, 8.095, 14.206], [2.383, 7.142, 15.492], [0.348, 3.178, 15.499], [-1.614, 9.131, 15.506], [-3.627, 5.16, 15.458], [-0.652, 6.176, 16.76], [-2.666, 2.144, 16.924], [-3.623, 10.156, 16.872], [-5.642, 6.157, 16.828], [-3.269, 7.465, 16.908], [-5.285, 3.476, 16.872], [2.04, 4.821, 16.857], [0.048, 0.796, 16.83], [-1.63, 9.188, 18.303], [-3.724, 5.178, 18.35], [2.381, 7.182, 18.206], [0.378, 3.11, 18.22], [-4.657, 8.19, 19.564], [-6.579, 4.282, 19.603], [0.371, 8.15, 19.717], [-1.655, 4.108, 19.564], [0.694, 5.488, 19.43], [-1.257, 1.427, 19.6], [-1.988, 6.828, 19.628], [-4.045, 2.845, 19.776]]}, "structure_relaxed_in_r2scan": {"lattice_angstrom": [[4.013, 8.027, 0.0], [-8.027, 4.013, 0.0], [3.233, 3.113, 36.003]], "species": ["Pt", "Pt", "Pt", "Pt", "La", "La", "Ge", "Ge", "Pt", "Pt", "Ge", "Ge", "Pt", "Pt", "Pt", "Ge", "Pt", "Ge", "Pt", "Pt", "Ge", "Ge", "Pt", "Pt", "Ge", "Ge", "Pt", "Ge", "Ge", "Ge", "Ge", "Ge", "Ge", "Ge", "Ge", "Ge", "Ge", "Ge", "Ge", "Ge", "Ge", "Ge", "Ge", "Ge", "Ge", "Ge", "Ge", "Ge", "Ge", "Ge", "Ge", "Ge", "Ge", "Ge", "Ge", "Ge", "Ge", "Ge", "Ge", "Ge", "Ge", "Ge", "Ge", "Ge", "Ge", "Ge", "Ge", "Ge", "Ge", "Ge", "Ge", "Ge", "Ge", "Ge", "Ge", "Ge", "Ge", "Ge", "Ge", "Ge", "Ge", "Ge", "Ge", "Ge", "Ge", "Ge", "Ge", "Ge", "Ge", "Ge", "Ge", "Ge", "Pt", "Pt", "Ge", "Pt", "Ge", "Pt", "Pt", "Pt", "Ge", "Pt", "Ge", "La", "La", "Pt", "Pt", "Pt", "Pt", "Pt", "Pt", "Pt", "Pt", "Pt", "Pt", "La", "La", "Pt", "Pt", "Pt", "Pt", "La", "La", "Pt", "Pt", "Pt", "Pt", "Pt", "Pt", "Pt", "Pt", "Pt", "Pt", "La", "La", "Pt", "Pt", "Pt", "Pt", "Pt", "Pt"], "cartesian_positions_angstrom": [[-0.6, 3.881, -15.075], [1.278, 8.053, -15.083], [-5.088, 6.111, -14.911], [-2.673, 10.099, -14.742], [-1.888, 6.621, -13.846], [-3.549, 2.858, -13.927], [1.355, 3.525, -13.644], [-6.556, 4.306, -13.526], [-0.856, 1.178, -13.362], [-4.704, 8.938, -13.131], [2.116, 7.0, -13.117], [-1.952, 9.446, -12.46], [-0.841, 3.787, -12.308], [-4.646, 5.541, -12.242], [0.216, 8.089, -11.927], [-2.925, 4.247, -11.173], [1.731, 3.55, -11.077], [0.124, 1.625, -11.055], [-6.267, 3.596, -11.0], [-3.22, 7.782, -11.108], [-0.493, 5.851, -10.972], [-4.078, 10.067, -10.871], [-2.197, 2.008, -10.183], [1.719, 6.258, -10.111], [-0.659, 9.817, -10.113], [-4.893, 6.045, -9.755], [-2.381, 5.87, -9.404], [1.931, 4.336, -8.633], [2.002, 8.145, -8.611], [-1.984, 8.2, -8.642], [-5.959, 4.071, -8.534], [-2.002, 3.714, -8.398], [-4.027, 8.156, -7.182], [4.007, 8.071, -7.155], [0.01, 7.979, -7.126], [-4.017, 3.913, -7.007], [0.051, 3.955, -7.093], [-0.016, 9.947, -5.632], [-4.013, 6.059, -5.734], [-4.021, 10.093, -5.682], [0.021, 1.985, -5.662], [-0.004, 5.986, -5.697], [2.007, 6.02, -4.257], [-2.007, 2.007, -4.257], [-2.007, 6.02, -4.257], [-2.007, 10.033, -4.257], [-6.02, 6.02, -4.257], [2.007, 8.027, -2.838], [-2.007, 4.013, -2.838], [-2.007, 8.027, -2.838], [-6.02, 4.013, -2.838], [-6.02, 8.027, -2.838], [-4.013, 8.027, -1.419], [0.0, 0.0, -1.419], [0.0, 4.013, -1.419], [0.0, 8.027, -1.419], [-4.013, 4.013, -1.419], [-4.013, 10.033, 0.0], [0.0, 2.007, 0.0], [0.0, 6.02, 0.0], [0.0, 10.033, 0.0], [-4.013, 6.02, 0.0], [-2.007, 6.02, 1.419], [-2.007, 10.033, 1.419], [-6.02, 6.02, 1.419], [2.007, 6.02, 1.419], [-2.007, 2.007, 1.419], [-2.007, 8.027, 2.838], [-6.02, 4.013, 2.838], [-6.02, 8.027, 2.838], [2.007, 8.027, 2.838], [-2.007, 4.013, 2.838], [0.0, 4.013, 4.257], [0.0, 8.027, 4.257], [-4.013, 4.013, 4.257], [-4.013, 8.027, 4.257], [0.0, 0.0, 4.257], [-0.034, 6.052, 5.648], [-0.078, 10.02, 5.705], [-3.978, 5.97, 5.712], [-4.033, 10.02, 5.608], [0.073, 2.043, 5.763], [1.994, 6.318, 6.954], [-2.058, 2.177, 7.078], [-2.151, 9.874, 7.107], [-1.942, 6.011, 7.162], [-5.9, 5.891, 7.28], [2.324, 8.248, 8.432], [-2.704, 7.909, 8.518], [-6.316, 3.798, 8.525], [-1.696, 4.033, 8.641], [1.686, 4.841, 8.832], [-4.921, 6.969, 9.284], [0.239, 3.217, 9.904], [-3.726, 4.89, 10.043], [-0.018, 0.179, 10.224], [-0.961, 8.809, 10.275], [1.177, 7.645, 10.453], [-5.377, 3.204, 10.764], [-3.083, 7.564, 11.095], [-6.091, 5.723, 11.242], [2.242, 4.96, 11.21], [-3.634, 10.133, 11.515], [-0.751, 5.713, 11.456], [-2.391, 2.236, 11.568], [-3.797, 5.154, 12.569], [-1.678, 9.242, 12.748], [2.596, 7.182, 12.757], [0.61, 3.03, 12.753], [-1.968, 6.825, 14.027], [-1.621, 4.147, 13.975], [0.406, 8.176, 14.038], [-3.984, 2.83, 14.096], [0.755, 5.494, 14.03], [-1.245, 1.471, 14.151], [-6.638, 4.116, 14.156], [-4.613, 8.115, 14.175], [2.39, 7.144, 15.475], [0.386, 3.177, 15.456], [-1.599, 9.146, 15.512], [-3.614, 5.164, 15.451], [-0.637, 6.174, 16.78], [-2.652, 2.134, 16.879], [-3.607, 10.18, 16.869], [-5.636, 6.149, 16.828], [-3.268, 7.474, 16.898], [-5.253, 3.472, 16.896], [2.053, 4.827, 16.852], [0.041, 0.814, 16.85], [-1.631, 9.18, 18.314], [-3.713, 5.194, 18.37], [2.386, 7.189, 18.209], [0.355, 3.136, 18.184], [-4.652, 8.198, 19.554], [-6.574, 4.268, 19.61], [0.382, 8.15, 19.761], [-1.634, 4.12, 19.602], [0.7, 5.501, 19.431], [-1.264, 1.446, 19.601], [-1.966, 6.838, 19.66], [-3.998, 2.825, 19.72]]}}, {"contact_face": "(0001)", "contact_strains_percent": [4.6, 0.6], "area_angstrom2": 80.5, "formula": "Ge89La13Pt57", "electron_barrier_eV": 0.68, "hole_barrier_eV": -0.03, "interface_energy_J_per_m2": 0.03, "k_mesh": [6, 2, 1], "largest_force_eV_per_angstrom": 0.099, "relaxation_settled": true, "thickest_mixed_layer_angstrom": 2.3, "contact_atoms": 70, "contact_atoms_over_3.6_angstrom_from_the_semiconductors": 41, "structure_from_the_learned_potential": {"lattice_angstrom": [[4.013, 4.013, 0.0], [-12.04, 8.027, 0.0], [-6.617, 1.202, 41.031]], "species": ["Pt", "Pt", "Pt", "Pt", "Pt", "Pt", "Pt", "Pt", "Pt", "La", "La", "La", "Ge", "Ge", "Pt", "Pt", "Pt", "Pt", "Pt", "Ge", "Pt", "Ge", "Ge", "Ge", "Ge", "Ge", "Ge", "Ge", "Ge", "Ge", "Ge", "Ge", "Ge", "Ge", "Ge", "Ge", "Ge", "Ge", "Ge", "Ge", "Ge", "Ge", "Ge", "Ge", "Ge", "Ge", "Ge", "Ge", "Ge", "Ge", "Ge", "Ge", "Ge", "Ge", "Ge", "Ge", "Ge", "Ge", "Ge", "Ge", "Ge", "Ge", "Ge", "Ge", "Ge", "Ge", "Ge", "Ge", "Ge", "Ge", "Ge", "Ge", "Ge", "Ge", "Ge", "Ge", "Ge", "Ge", "Ge", "Ge", "Ge", "Ge", "Ge", "Ge", "Ge", "Ge", "Ge", "Ge", "Ge", "Ge", "Ge", "Ge", "Ge", "Ge", "Ge", "Ge", "Ge", "Ge", "Ge", "Ge", "Pt", "Pt", "Pt", "Pt", "La", "Pt", "Pt", "Ge", "Ge", "Ge", "Ge", "Ge", "Ge", "Ge", "Pt", "Pt", "Pt", "Pt", "Pt", "Pt", "La", "La", "La", "Pt", "Pt", "Pt", "Pt", "Pt", "Pt", "Pt", "Pt", "Pt", "La", "La", "La", "Pt", "Pt", "Pt", "Pt", "Pt", "Pt", "Pt", "Pt", "Pt", "Pt", "Pt", "Pt", "Pt", "Pt", "Pt", "La", "La", "La", "Pt", "Pt", "Pt", "Pt", "Pt", "Pt"], "cartesian_positions_angstrom": [[0.402, 3.447, -14.731], [-7.77, 5.474, -14.694], [-5.734, 7.493, -14.656], [-11.034, 8.74, -14.616], [-5.076, 4.816, -14.648], [-9.012, 10.715, -14.61], [-0.314, 6.13, -14.568], [-2.271, 4.16, -14.557], [-6.412, 10.117, -14.53], [-1.61, 1.283, -13.131], [-3.047, 6.943, -12.907], [-8.508, 8.082, -12.829], [-3.864, 3.871, -12.753], [-0.592, 4.205, -12.601], [-6.356, 5.951, -12.464], [1.379, 2.376, -12.37], [-5.402, 8.989, -12.28], [-7.592, 11.068, -12.015], [-0.178, 6.092, -11.207], [0.252, 1.126, -10.64], [-4.354, 4.963, -10.627], [-5.346, 7.178, -10.558], [-7.596, 5.474, -10.444], [-9.353, 10.385, -10.273], [-6.079, 10.247, -10.131], [-2.071, 1.941, -9.914], [-2.19, 5.784, -9.848], [-2.085, 8.018, -8.763], [-10.021, 8.285, -8.756], [-6.073, 8.292, -8.51], [2.046, 3.988, -8.476], [-1.967, 3.868, -8.403], [-4.09, 3.999, -7.156], [-8.091, 8.068, -7.154], [-4.008, 8.08, -7.138], [-11.962, 8.056, -7.128], [0.048, 3.952, -7.044], [0.011, 1.973, -5.641], [-8.03, 6.057, -5.698], [-8.013, 10.056, -5.696], [-0.008, 6.019, -5.687], [-4.026, 6.031, -5.718], [-6.02, 10.033, -4.257], [-2.007, 6.02, -4.257], [-6.02, 6.02, -4.257], [2.007, 2.007, -4.257], [-2.007, 2.007, -4.257], [-10.033, 8.027, -2.838], [-2.007, 8.027, -2.838], [-6.02, 8.027, -2.838], [2.007, 4.013, -2.838], [-2.007, 4.013, -2.838], [-4.013, 8.027, -1.419], [0.0, 4.013, -1.419], [-4.013, 4.013, -1.419], [-8.027, 8.027, -1.419], [4.013, 4.013, -1.419], [-8.027, 6.02, 0.0], [0.0, 6.02, 0.0], [-4.013, 6.02, 0.0], [-8.027, 10.033, 0.0], [0.0, 2.007, 0.0], [-2.007, 6.02, 1.419], [2.007, 2.007, 1.419], [-2.007, 2.007, 1.419], [-6.02, 6.02, 1.419], [-6.02, 10.033, 1.419], [-2.007, 8.027, 2.838], [2.007, 4.013, 2.838], [-2.007, 4.013, 2.838], [-6.02, 8.027, 2.838], [-10.033, 8.027, 2.838], [0.0, 4.013, 4.257], [-8.027, 8.027, 4.257], [4.013, 4.013, 4.257], [-4.013, 4.013, 4.257], [-4.013, 8.027, 4.257], [-0.019, 6.034, 5.734], [-8.048, 10.026, 5.637], [0.061, 2.018, 5.655], [-4.018, 5.998, 5.749], [-8.034, 6.021, 5.662], [-6.062, 10.021, 7.026], [-1.926, 2.107, 7.048], [-9.99, 10.01, 7.121], [-6.088, 5.994, 7.155], [-2.026, 5.991, 7.27], [2.159, 4.104, 8.382], [-6.184, 8.068, 8.475], [-10.078, 7.94, 8.496], [-2.404, 8.043, 8.628], [-1.822, 3.941, 8.744], [-8.105, 7.935, 9.929], [0.359, 4.052, 9.983], [0.01, 0.272, 9.959], [-4.42, 8.147, 10.138], [-3.176, 2.791, 10.574], [-5.063, 4.382, 10.635], [-2.386, 5.697, 11.162], [-8.785, 10.072, 11.095], [-7.638, 6.056, 11.5], [0.739, 2.118, 11.546], [-4.67, 6.449, 12.064], [0.952, 4.875, 12.4], [-10.166, 7.302, 12.318], [-1.91, 3.5, 12.578], [-2.15, 7.707, 12.778], [-0.764, 1.254, 13.385], [-4.385, 8.724, 13.452], [-6.697, 7.123, 13.562], [-3.903, 4.531, 13.611], [-8.276, 9.427, 13.525], [-1.008, 5.672, 13.669], [1.489, 2.924, 13.803], [-6.285, 9.23, 15.03], [-8.433, 11.362, 15.085], [-2.119, 4.381, 15.426], [-5.174, 3.471, 15.451], [-7.359, 5.763, 15.45], [0.047, 2.169, 15.532], [-4.272, 6.669, 15.973], [1.067, 5.307, 16.032], [-9.48, 8.162, 16.092], [-4.933, 9.352, 17.63], [-3.63, 3.95, 17.705], [1.771, 2.686, 17.668], [-6.274, 4.658, 17.695], [-0.95, 3.333, 17.731], [-7.551, 10.07, 17.515], [-1.649, 5.98, 17.71], [-0.262, 0.627, 17.701], [-6.888, 7.372, 17.641], [-4.315, 6.689, 19.955], [1.079, 5.297, 20.022], [-9.626, 8.012, 20.017], [-5.176, 3.498, 19.878], [0.21, 2.185, 19.859], [-6.528, 8.948, 19.815], [-7.422, 5.81, 19.842], [-2.117, 4.446, 19.877], [-8.692, 11.061, 19.839], [-4.943, 9.348, 22.012], [-3.624, 3.971, 22.042], [1.742, 2.638, 22.027], [-6.293, 4.647, 22.031], [-0.954, 3.302, 22.01], [-7.615, 10.001, 22.058], [-1.629, 5.966, 22.04], [-0.259, 0.633, 22.008], [-6.923, 7.349, 22.01], [-4.278, 6.649, 23.984], [1.049, 5.298, 24.128], [-9.634, 8.039, 24.08], [-5.129, 3.453, 24.194], [0.124, 2.212, 24.198], [-6.447, 8.893, 24.226], [-7.418, 5.816, 24.192], [-2.055, 4.395, 24.229], [-8.768, 11.172, 24.19]]}, "structure_relaxed_in_r2scan": {"lattice_angstrom": [[4.013, 4.013, 0.0], [-12.04, 8.027, 0.0], [-6.615, 1.218, 40.935]], "species": ["Pt", "Pt", "Pt", "Pt", "Pt", "Pt", "Pt", "Pt", "Pt", "La", "La", "La", "Ge", "Ge", "Pt", "Pt", "Pt", "Pt", "Pt", "Ge", "Pt", "Ge", "Ge", "Ge", "Ge", "Ge", "Ge", "Ge", "Ge", "Ge", "Ge", "Ge", "Ge", "Ge", "Ge", "Ge", "Ge", "Ge", "Ge", "Ge", "Ge", "Ge", "Ge", "Ge", "Ge", "Ge", "Ge", "Ge", "Ge", "Ge", "Ge", "Ge", "Ge", "Ge", "Ge", "Ge", "Ge", "Ge", "Ge", "Ge", "Ge", "Ge", "Ge", "Ge", "Ge", "Ge", "Ge", "Ge", "Ge", "Ge", "Ge", "Ge", "Ge", "Ge", "Ge", "Ge", "Ge", "Ge", "Ge", "Ge", "Ge", "Ge", "Ge", "Ge", "Ge", "Ge", "Ge", "Ge", "Ge", "Ge", "Ge", "Ge", "Ge", "Ge", "Ge", "Ge", "Ge", "Ge", "Ge", "Ge", "Pt", "Pt", "Pt", "Pt", "La", "Pt", "Pt", "Ge", "Ge", "Ge", "Ge", "Ge", "Ge", "Ge", "Pt", "Pt", "Pt", "Pt", "Pt", "Pt", "La", "La", "La", "Pt", "Pt", "Pt", "Pt", "Pt", "Pt", "Pt", "Pt", "Pt", "La", "La", "La", "Pt", "Pt", "Pt", "Pt", "Pt", "Pt", "Pt", "Pt", "Pt", "Pt", "Pt", "Pt", "Pt", "Pt", "Pt", "La", "La", "La", "Pt", "Pt", "Pt", "Pt", "Pt", "Pt"], "cartesian_positions_angstrom": [[0.401, 3.448, -14.727], [-7.759, 5.46, -14.671], [-5.715, 7.482, -14.616], [-11.071, 8.755, -14.624], [-5.084, 4.823, -14.63], [-9.015, 10.737, -14.602], [-0.312, 6.12, -14.549], [-2.28, 4.192, -14.553], [-6.407, 10.121, -14.528], [-1.602, 1.27, -13.096], [-3.085, 6.946, -12.886], [-8.488, 8.094, -12.859], [-3.853, 3.84, -12.752], [-0.64, 4.224, -12.601], [-6.346, 5.943, -12.444], [1.369, 2.359, -12.389], [-5.393, 9.036, -12.276], [-7.573, 11.104, -12.007], [-0.192, 6.08, -11.179], [0.269, 1.14, -10.585], [-4.347, 4.915, -10.595], [-5.298, 7.174, -10.563], [-7.553, 5.56, -10.355], [-9.349, 10.361, -10.281], [-6.085, 10.223, -10.114], [-2.08, 1.966, -9.912], [-2.208, 5.826, -9.836], [-2.1, 8.029, -8.714], [-10.038, 8.257, -8.717], [-6.096, 8.26, -8.524], [2.03, 3.99, -8.496], [-1.96, 3.89, -8.406], [-4.081, 4.004, -7.145], [-8.098, 8.066, -7.126], [-4.033, 8.073, -7.119], [-12.0, 8.041, -7.114], [0.049, 3.948, -7.04], [0.014, 1.97, -5.642], [-8.036, 6.048, -5.687], [-8.014, 10.054, -5.684], [-0.007, 6.014, -5.688], [-4.027, 6.029, -5.71], [-6.02, 10.033, -4.257], [-2.007, 6.02, -4.257], [-6.02, 6.02, -4.257], [2.007, 2.007, -4.257], [-2.007, 2.007, -4.257], [-10.033, 8.027, -2.838], [-2.007, 8.027, -2.838], [-6.02, 8.027, -2.838], [2.007, 4.013, -2.838], [-2.007, 4.013, -2.838], [-4.013, 8.027, -1.419], [0.0, 4.013, -1.419], [-4.013, 4.013, -1.419], [-8.027, 8.027, -1.419], [4.013, 4.013, -1.419], [-8.027, 6.02, 0.0], [0.0, 6.02, 0.0], [-4.013, 6.02, 0.0], [-8.027, 10.033, 0.0], [0.0, 2.007, 0.0], [-2.007, 6.02, 1.419], [2.007, 2.007, 1.419], [-2.007, 2.007, 1.419], [-6.02, 6.02, 1.419], [-6.02, 10.033, 1.419], [-2.007, 8.027, 2.838], [2.007, 4.013, 2.838], [-2.007, 4.013, 2.838], [-6.02, 8.027, 2.838], [-10.033, 8.027, 2.838], [0.0, 4.013, 4.257], [-8.027, 8.027, 4.257], [4.013, 4.013, 4.257], [-4.013, 4.013, 4.257], [-4.013, 8.027, 4.257], [-0.023, 6.024, 5.722], [-8.053, 10.023, 5.638], [0.061, 2.017, 5.652], [-4.018, 6.002, 5.739], [-8.036, 6.018, 5.656], [-6.061, 10.011, 7.018], [-1.934, 2.073, 7.025], [-9.994, 10.01, 7.128], [-6.09, 5.985, 7.138], [-2.028, 5.968, 7.249], [2.149, 4.095, 8.406], [-6.18, 8.054, 8.471], [-10.064, 7.924, 8.496], [-2.377, 8.03, 8.62], [-1.802, 3.909, 8.696], [-8.103, 7.901, 9.933], [0.324, 3.939, 9.97], [0.026, 0.258, 9.956], [-4.402, 8.139, 10.103], [-3.14, 2.888, 10.614], [-5.068, 4.384, 10.642], [-2.392, 5.716, 11.081], [-8.812, 10.053, 11.111], [-7.578, 5.997, 11.476], [0.721, 2.074, 11.557], [-4.658, 6.461, 12.016], [0.954, 4.909, 12.302], [-10.14, 7.279, 12.354], [-1.916, 3.51, 12.654], [-2.16, 7.728, 12.778], [-0.764, 1.247, 13.421], [-4.356, 8.74, 13.502], [-6.655, 7.133, 13.566], [-3.912, 4.545, 13.612], [-8.273, 9.406, 13.564], [-1.015, 5.686, 13.606], [1.485, 2.952, 13.759], [-6.257, 9.303, 15.057], [-8.445, 11.379, 15.114], [-2.094, 4.428, 15.433], [-5.174, 3.474, 15.448], [-7.373, 5.832, 15.497], [0.106, 2.177, 15.544], [-4.27, 6.685, 15.998], [1.061, 5.336, 16.037], [-9.481, 8.189, 16.152], [-4.929, 9.35, 17.677], [-3.632, 3.984, 17.72], [1.754, 2.717, 17.704], [-6.274, 4.668, 17.703], [-0.969, 3.333, 17.721], [-7.532, 10.106, 17.535], [-1.642, 5.998, 17.716], [-0.3, 0.656, 17.733], [-6.883, 7.378, 17.69], [-4.307, 6.687, 19.95], [1.086, 5.31, 19.998], [-9.634, 8.013, 20.025], [-5.178, 3.504, 19.866], [0.194, 2.199, 19.847], [-6.541, 8.961, 19.824], [-7.416, 5.802, 19.848], [-2.084, 4.458, 19.858], [-8.667, 11.045, 19.832], [-4.949, 9.361, 21.989], [-3.62, 3.987, 21.992], [1.744, 2.633, 21.978], [-6.289, 4.654, 21.99], [-0.957, 3.304, 21.961], [-7.604, 10.038, 22.048], [-1.646, 5.98, 22.009], [-0.268, 0.642, 21.975], [-6.947, 7.362, 21.971], [-4.263, 6.654, 23.939], [1.054, 5.309, 24.032], [-9.653, 8.04, 24.039], [-5.116, 3.475, 24.127], [0.125, 2.234, 24.138], [-6.48, 8.886, 24.166], [-7.399, 5.825, 24.12], [-2.03, 4.372, 24.157], [-8.79, 11.187, 24.14]]}}, {"contact_face": "(10-10)", "contact_strains_percent": [4.6, -3.1], "area_angstrom2": 96.6, "formula": "Ge103La12Pt54", "electron_barrier_eV": 0.68, "hole_barrier_eV": -0.02, "interface_energy_J_per_m2": 0.11, "k_mesh": [6, 2, 1], "largest_force_eV_per_angstrom": 0.027, "relaxation_settled": true, "thickest_mixed_layer_angstrom": 3.7, "contact_atoms": 66, "contact_atoms_over_3.6_angstrom_from_the_semiconductors": 35, "structure_from_the_learned_potential": {"lattice_angstrom": [[4.013, 4.013, 0.0], [-12.04, 12.04, 0.0], [1.1, 2.651, 37.029]], "species": ["Pt", "Pt", "Pt", "Pt", "La", "La", "La", "La", "Pt", "Pt", "Pt", "Pt", "Ge", "Pt", "Pt", "Pt", "Ge", "Ge", "Ge", "Ge", "Ge", "Ge", "Pt", "Pt", "Pt", "Ge", "Ge", "Ge", "Ge", "Ge", "Ge", "Ge", "Ge", "Ge", "Ge", "Ge", "Ge", "Ge", "Ge", "Ge", "Ge", "Ge", "Ge", "Ge", "Ge", "Ge", "Ge", "Ge", "Ge", "Ge", "Ge", "Ge", "Ge", "Ge", "Ge", "Ge", "Ge", "Ge", "Ge", "Ge", "Ge", "Ge", "Ge", "Ge", "Ge", "Ge", "Ge", "Ge", "Ge", "Ge", "Ge", "Ge", "Ge", "Ge", "Ge", "Ge", "Ge", "Ge", "Ge", "Ge", "Ge", "Ge", "Ge", "Ge", "Ge", "Ge", "Ge", "Ge", "Ge", "Ge", "Ge", "Ge", "Ge", "Ge", "Ge", "Ge", "Ge", "Ge", "Ge", "Ge", "Ge", "Ge", "Ge", "Ge", "Ge", "Ge", "Ge", "Ge", "Ge", "Ge", "Ge", "Ge", "Ge", "Pt", "Pt", "Ge", "Pt", "Ge", "Ge", "Ge", "Ge", "Ge", "Pt", "Ge", "Pt", "Pt", "Pt", "Pt", "Ge", "La", "La", "La", "La", "Pt", "Pt", "Pt", "Pt", "Pt", "Pt", "Pt", "Pt", "Pt", "Pt", "Pt", "Pt", "Pt", "Pt", "Pt", "Pt", "La", "La", "La", "La", "Pt", "Pt", "Pt", "Pt", "Pt", "Pt", "Pt", "Pt", "Pt", "Pt", "Pt", "Pt", "Pt", "Pt", "Pt", "Pt"], "cartesian_positions_angstrom": [[2.051, 4.174, -15.495], [-0.914, 7.174, -15.444], [-7.01, 13.116, -15.363], [-3.963, 10.12, -15.312], [-9.118, 11.142, -14.069], [-2.83, 5.197, -14.087], [0.131, 2.184, -14.109], [-6.004, 8.11, -13.994], [-8.58, 14.667, -13.903], [-2.415, 8.574, -13.734], [0.46, 5.586, -13.786], [-5.517, 11.548, -13.696], [-0.735, 7.433, -12.086], [-7.134, 13.272, -12.018], [-4.956, 5.965, -11.949], [-10.007, 13.332, -12.017], [-2.27, 2.639, -11.955], [-6.932, 10.775, -11.794], [-7.746, 15.673, -11.853], [-8.471, 8.725, -11.732], [-0.568, 4.555, -11.715], [-3.522, 7.809, -11.633], [-3.866, 10.245, -11.504], [1.884, 4.131, -11.336], [-2.035, 6.142, -10.429], [-5.969, 13.815, -9.955], [1.092, 2.049, -9.919], [-2.117, 10.112, -9.817], [-5.668, 10.097, -9.827], [-1.435, 2.044, -9.63], [-10.024, 12.004, -8.703], [-2.015, 7.903, -8.674], [-2.028, 4.308, -8.678], [1.957, 3.964, -8.497], [-5.973, 8.093, -8.453], [-5.962, 12.011, -8.358], [-0.007, 8.03, -7.207], [-7.987, 15.955, -7.156], [-8.073, 12.03, -7.13], [-0.087, 4.103, -7.115], [-3.941, 8.015, -7.104], [-7.963, 8.064, -7.009], [-8.032, 10.071, -5.646], [-8.032, 14.014, -5.672], [-4.02, 5.992, -5.706], [-3.993, 10.018, -5.668], [-0.008, 2.001, -5.742], [0.008, 6.079, -5.686], [-2.007, 10.033, -4.257], [-6.02, 10.033, -4.257], [2.007, 6.02, -4.257], [-2.007, 6.02, -4.257], [-6.02, 14.047, -4.257], [2.007, 2.007, -4.257], [-6.02, 8.027, -2.838], [-6.02, 12.04, -2.838], [-2.007, 4.013, -2.838], [-2.007, 8.027, -2.838], [-10.033, 12.04, -2.838], [2.007, 4.013, -2.838], [0.0, 8.027, -1.419], [-4.013, 8.027, -1.419], [4.013, 4.013, -1.419], [0.0, 4.013, -1.419], [-4.013, 12.04, -1.419], [-8.027, 12.04, -1.419], [-4.013, 6.02, 0.0], [-4.013, 10.033, 0.0], [0.0, 2.007, 0.0], [0.0, 6.02, 0.0], [-8.027, 10.033, 0.0], [-8.027, 14.047, 0.0], [2.007, 6.02, 1.419], [-2.007, 6.02, 1.419], [-6.02, 14.047, 1.419], [2.007, 2.007, 1.419], [-2.007, 10.033, 1.419], [-6.02, 10.033, 1.419], [-2.007, 4.013, 2.838], [-2.007, 8.027, 2.838], [-10.033, 12.04, 2.838], [2.007, 4.013, 2.838], [-6.02, 8.027, 2.838], [-6.02, 12.04, 2.838], [4.013, 4.013, 4.257], [0.0, 4.013, 4.257], [-4.013, 12.04, 4.257], [-8.027, 12.04, 4.257], [0.0, 8.027, 4.257], [-4.013, 8.027, 4.257], [-0.041, 1.991, 5.654], [-0.014, 6.019, 5.642], [-7.948, 10.03, 5.688], [-8.016, 14.043, 5.728], [-4.069, 6.034, 5.68], [-4.025, 10.038, 5.735], [-2.026, 6.097, 7.021], [1.969, 5.946, 7.074], [1.918, 2.007, 7.104], [-5.913, 13.949, 7.101], [-6.037, 6.081, 7.189], [-6.007, 10.033, 7.24], [-2.068, 4.035, 8.285], [-9.949, 11.984, 8.46], [-2.074, 8.042, 8.545], [1.918, 3.978, 8.61], [-5.755, 12.037, 8.69], [-6.027, 8.048, 8.767], [-7.95, 15.193, 9.651], [-3.983, 4.299, 9.743], [-7.952, 12.66, 9.855], [-0.279, 4.023, 9.891], [-3.895, 8.045, 10.268], [-7.899, 8.015, 10.392], [-9.965, 11.913, 11.228], [-2.433, 10.229, 11.467], [-3.925, 5.974, 11.547], [-9.467, 9.463, 11.698], [-1.409, 5.468, 11.653], [1.569, 2.268, 11.742], [0.623, 7.02, 11.717], [3.397, 4.224, 11.769], [-0.903, 2.669, 11.83], [-6.262, 9.034, 11.918], [-7.084, 11.516, 11.974], [-5.499, 7.302, 13.552], [-2.424, 4.304, 13.618], [0.628, 1.124, 13.715], [-8.313, 10.352, 13.881], [-7.917, 13.797, 13.945], [-1.94, 7.841, 13.89], [-4.728, 10.921, 13.961], [1.057, 4.732, 13.984], [-9.854, 11.73, 15.249], [-6.855, 8.876, 15.246], [-3.909, 5.807, 15.206], [-0.892, 2.739, 15.253], [-2.34, 10.36, 16.106], [-5.343, 13.29, 16.184], [3.674, 4.271, 16.159], [0.619, 7.287, 16.034], [-4.347, 8.325, 16.002], [-7.374, 11.312, 16.183], [1.647, 2.235, 16.065], [-1.399, 5.269, 16.06], [-4.876, 10.782, 16.933], [-7.862, 13.812, 16.918], [1.134, 4.769, 16.886], [-1.872, 7.802, 16.85], [-6.887, 8.787, 18.51], [-9.887, 11.804, 18.479], [-0.882, 2.782, 18.404], [-3.879, 5.796, 18.415], [-3.341, 9.32, 18.448], [-6.373, 12.287, 18.513], [2.579, 3.189, 18.437], [-0.373, 6.294, 18.409], [-4.877, 10.78, 20.064], [-7.884, 13.797, 20.028], [1.136, 4.775, 19.968], [-1.876, 7.787, 19.984], [-4.413, 8.259, 20.763], [-7.405, 11.263, 20.867], [1.642, 2.252, 20.799], [-1.362, 5.29, 20.769], [-2.371, 10.277, 20.864], [-5.376, 13.284, 20.866], [3.67, 4.301, 20.692], [0.656, 7.314, 20.736]]}, "structure_relaxed_in_r2scan": {"lattice_angstrom": [[4.013, 4.013, 0.0], [-12.04, 12.04, 0.0], [1.151, 2.645, 36.915]], "species": ["Pt", "Pt", "Pt", "Pt", "La", "La", "La", "La", "Pt", "Pt", "Pt", "Pt", "Ge", "Pt", "Pt", "Pt", "Ge", "Ge", "Ge", "Ge", "Ge", "Ge", "Pt", "Pt", "Pt", "Ge", "Ge", "Ge", "Ge", "Ge", "Ge", "Ge", "Ge", "Ge", "Ge", "Ge", "Ge", "Ge", "Ge", "Ge", "Ge", "Ge", "Ge", "Ge", "Ge", "Ge", "Ge", "Ge", "Ge", "Ge", "Ge", "Ge", "Ge", "Ge", "Ge", "Ge", "Ge", "Ge", "Ge", "Ge", "Ge", "Ge", "Ge", "Ge", "Ge", "Ge", "Ge", "Ge", "Ge", "Ge", "Ge", "Ge", "Ge", "Ge", "Ge", "Ge", "Ge", "Ge", "Ge", "Ge", "Ge", "Ge", "Ge", "Ge", "Ge", "Ge", "Ge", "Ge", "Ge", "Ge", "Ge", "Ge", "Ge", "Ge", "Ge", "Ge", "Ge", "Ge", "Ge", "Ge", "Ge", "Ge", "Ge", "Ge", "Ge", "Ge", "Ge", "Ge", "Ge", "Ge", "Ge", "Ge", "Ge", "Pt", "Pt", "Ge", "Pt", "Ge", "Ge", "Ge", "Ge", "Ge", "Pt", "Ge", "Pt", "Pt", "Pt", "Pt", "Ge", "La", "La", "La", "La", "Pt", "Pt", "Pt", "Pt", "Pt", "Pt", "Pt", "Pt", "Pt", "Pt", "Pt", "Pt", "Pt", "Pt", "Pt", "Pt", "La", "La", "La", "La", "Pt", "Pt", "Pt", "Pt", "Pt", "Pt", "Pt", "Pt", "Pt", "Pt", "Pt", "Pt", "Pt", "Pt", "Pt", "Pt"], "cartesian_positions_angstrom": [[1.992, 4.175, -15.476], [-1.007, 7.183, -15.401], [-7.074, 13.13, -15.258], [-4.015, 10.126, -15.268], [-9.165, 11.129, -14.043], [-2.892, 5.198, -14.097], [0.076, 2.183, -14.093], [-6.039, 8.116, -14.009], [-8.598, 14.75, -13.829], [-2.529, 8.537, -13.686], [0.454, 5.634, -13.803], [-5.506, 11.596, -13.664], [-0.761, 7.449, -12.083], [-7.106, 13.313, -11.994], [-5.122, 5.995, -11.971], [-10.005, 13.388, -11.972], [-2.287, 2.698, -11.936], [-6.918, 10.76, -11.799], [-7.727, 15.71, -11.788], [-8.457, 8.681, -11.657], [-0.546, 4.604, -11.718], [-3.539, 7.696, -11.533], [-3.964, 10.156, -11.487], [1.919, 4.176, -11.249], [-1.927, 6.184, -10.327], [-5.965, 13.836, -9.916], [1.126, 2.019, -9.832], [-2.217, 10.126, -9.792], [-5.745, 10.086, -9.783], [-1.384, 2.1, -9.609], [-10.016, 11.999, -8.634], [-2.018, 7.947, -8.63], [-2.02, 4.334, -8.641], [1.971, 4.019, -8.501], [-6.014, 8.091, -8.426], [-5.989, 12.013, -8.332], [0.004, 8.028, -7.185], [-7.991, 15.95, -7.133], [-8.074, 12.026, -7.077], [-0.085, 4.09, -7.1], [-3.959, 8.017, -7.092], [-7.99, 8.05, -6.983], [-8.035, 10.058, -5.63], [-8.034, 14.015, -5.654], [-4.019, 5.994, -5.695], [-3.998, 10.01, -5.656], [-0.006, 1.996, -5.739], [0.011, 6.071, -5.673], [-2.007, 10.033, -4.257], [-6.02, 10.033, -4.257], [2.007, 6.02, -4.257], [-2.007, 6.02, -4.257], [-6.02, 14.047, -4.257], [2.007, 2.007, -4.257], [-6.02, 8.027, -2.838], [-6.02, 12.04, -2.838], [-2.007, 4.013, -2.838], [-2.007, 8.027, -2.838], [-10.033, 12.04, -2.838], [2.007, 4.013, -2.838], [0.0, 8.027, -1.419], [-4.013, 8.027, -1.419], [4.013, 4.013, -1.419], [0.0, 4.013, -1.419], [-4.013, 12.04, -1.419], [-8.027, 12.04, -1.419], [-4.013, 6.02, 0.0], [-4.013, 10.033, 0.0], [0.0, 2.007, 0.0], [0.0, 6.02, 0.0], [-8.027, 10.033, 0.0], [-8.027, 14.047, 0.0], [2.007, 6.02, 1.419], [-2.007, 6.02, 1.419], [-6.02, 14.047, 1.419], [2.007, 2.007, 1.419], [-2.007, 10.033, 1.419], [-6.02, 10.033, 1.419], [-2.007, 4.013, 2.838], [-2.007, 8.027, 2.838], [-10.033, 12.04, 2.838], [2.007, 4.013, 2.838], [-6.02, 8.027, 2.838], [-6.02, 12.04, 2.838], [4.013, 4.013, 4.257], [0.0, 4.013, 4.257], [-4.013, 12.04, 4.257], [-8.027, 12.04, 4.257], [0.0, 8.027, 4.257], [-4.013, 8.027, 4.257], [-0.04, 1.994, 5.645], [-0.006, 6.021, 5.641], [-7.95, 10.034, 5.669], [-8.023, 14.039, 5.72], [-4.038, 6.033, 5.661], [-4.022, 10.043, 5.714], [-2.009, 6.09, 7.022], [1.982, 5.979, 7.066], [1.916, 2.005, 7.092], [-5.927, 13.938, 7.07], [-6.008, 6.062, 7.126], [-6.007, 10.04, 7.209], [-2.06, 4.052, 8.32], [-9.997, 11.97, 8.438], [-2.029, 8.057, 8.515], [1.907, 4.002, 8.569], [-5.722, 12.042, 8.654], [-5.996, 8.024, 8.656], [-8.033, 15.13, 9.613], [-3.988, 4.317, 9.773], [-7.952, 12.61, 9.798], [-0.226, 3.994, 9.907], [-3.904, 8.111, 10.152], [-7.826, 8.018, 10.299], [-10.094, 11.824, 11.121], [-2.398, 10.266, 11.392], [-3.878, 6.077, 11.501], [-9.495, 9.364, 11.541], [-1.424, 5.462, 11.621], [1.544, 2.209, 11.661], [0.636, 6.96, 11.679], [3.384, 4.197, 11.792], [-0.932, 2.63, 11.819], [-6.107, 9.022, 11.746], [-7.344, 11.488, 11.971], [-5.442, 7.317, 13.513], [-2.45, 4.309, 13.568], [0.623, 1.163, 13.707], [-8.352, 10.341, 13.965], [-7.936, 13.804, 13.914], [-1.948, 7.84, 13.883], [-4.789, 10.907, 13.91], [1.057, 4.696, 13.966], [-9.893, 11.78, 15.27], [-6.853, 8.834, 15.225], [-3.917, 5.803, 15.187], [-0.915, 2.751, 15.219], [-2.374, 10.325, 15.998], [-5.398, 13.277, 16.054], [3.639, 4.269, 16.089], [0.603, 7.28, 15.964], [-4.362, 8.325, 15.947], [-7.363, 11.335, 16.084], [1.644, 2.272, 16.005], [-1.417, 5.266, 16.01], [-4.881, 10.803, 16.859], [-7.886, 13.809, 16.862], [1.113, 4.775, 16.858], [-1.886, 7.791, 16.812], [-6.89, 8.798, 18.477], [-9.891, 11.79, 18.475], [-0.869, 2.745, 18.35], [-3.884, 5.771, 18.356], [-3.366, 9.322, 18.366], [-6.387, 12.301, 18.441], [2.592, 3.21, 18.388], [-0.366, 6.309, 18.356], [-4.886, 10.799, 19.964], [-7.892, 13.796, 19.959], [1.123, 4.776, 19.912], [-1.897, 7.795, 19.891], [-4.407, 8.286, 20.727], [-7.404, 11.28, 20.818], [1.633, 2.241, 20.718], [-1.381, 5.308, 20.71], [-2.397, 10.286, 20.772], [-5.39, 13.302, 20.813], [3.647, 4.28, 20.695], [0.626, 7.309, 20.699]]}}, {"contact_face": "(10-10)", "contact_strains_percent": [5.2, -3.6], "area_angstrom2": 96.6, "formula": "Ge108La14Pt53", "electron_barrier_eV": 0.6, "hole_barrier_eV": 0.06, "interface_energy_J_per_m2": 0.21, "k_mesh": [4, 4, 1], "largest_force_eV_per_angstrom": 0.084, "relaxation_settled": true, "thickest_mixed_layer_angstrom": 4.4, "contact_atoms": 67, "contact_atoms_over_3.6_angstrom_from_the_semiconductors": 36, "structure_from_the_learned_potential": {"lattice_angstrom": [[4.013, 8.027, 0.0], [-8.027, 8.027, 0.0], [1.529, -5.281, 38.736]], "species": ["Pt", "Pt", "Pt", "Pt", "La", "La", "La", "La", "Ge", "Pt", "Pt", "Pt", "Ge", "Pt", "Ge", "Ge", "Ge", "Ge", "Ge", "Pt", "La", "Pt", "Ge", "Pt", "Pt", "Ge", "Ge", "Ge", "La", "Ge", "Ge", "Ge", "Ge", "Ge", "Ge", "Ge", "Ge", "Ge", "Ge", "Ge", "Ge", "Ge", "Ge", "Ge", "Ge", "Ge", "Ge", "Ge", "Ge", "Ge", "Ge", "Ge", "Ge", "Ge", "Ge", "Ge", "Ge", "Ge", "Ge", "Ge", "Ge", "Ge", "Ge", "Ge", "Ge", "Ge", "Ge", "Ge", "Ge", "Ge", "Ge", "Ge", "Ge", "Ge", "Ge", "Ge", "Ge", "Ge", "Ge", "Ge", "Ge", "Ge", "Ge", "Ge", "Ge", "Ge", "Ge", "Ge", "Ge", "Ge", "Ge", "Ge", "Ge", "Ge", "Ge", "Ge", "Ge", "Ge", "Ge", "Ge", "Ge", "Ge", "Ge", "Ge", "Ge", "Ge", "Ge", "Ge", "Ge", "Ge", "Ge", "Ge", "Ge", "Ge", "Ge", "Ge", "Ge", "Ge", "Ge", "Ge", "Pt", "Ge", "Ge", "Pt", "Pt", "Ge", "Ge", "Ge", "Ge", "Pt", "Pt", "Pt", "Pt", "Pt", "Pt", "La", "La", "La", "La", "Pt", "Pt", "Pt", "Pt", "Pt", "Pt", "Pt", "Pt", "Pt", "Pt", "Pt", "Pt", "Pt", "Pt", "Pt", "Pt", "La", "La", "La", "La", "Pt", "Pt", "Pt", "Pt", "Pt", "Pt", "Pt", "Pt", "Pt", "Pt", "Pt", "Pt", "Pt", "Pt", "Pt", "Pt"], "cartesian_positions_angstrom": [[2.916, 6.349, -15.747], [0.965, 2.341, -15.605], [-1.942, 8.367, -15.565], [-4.137, 4.284, -15.257], [-2.68, 13.483, -14.482], [-4.567, 9.427, -14.407], [-1.578, 3.151, -14.332], [0.505, 7.162, -14.209], [-0.982, 10.218, -14.086], [0.065, 0.274, -14.071], [-2.977, 6.358, -13.973], [2.147, 4.317, -13.963], [-1.489, 5.437, -12.177], [-2.549, 10.309, -12.137], [-6.383, 8.166, -12.158], [-3.263, 7.792, -12.052], [-4.217, 12.1, -12.082], [0.758, 3.932, -12.052], [2.752, 8.766, -12.041], [0.374, 9.535, -11.731], [-4.45, 4.562, -11.698], [-4.285, 14.521, -11.529], [-0.223, 7.16, -10.934], [0.507, 2.007, -10.593], [-2.582, 6.385, -10.042], [1.864, 6.191, -9.945], [-1.343, 10.125, -9.94], [-1.987, 2.134, -9.824], [-4.503, 9.556, -9.785], [-7.165, 7.697, -9.614], [-4.976, 6.517, -9.076], [1.742, 3.928, -8.885], [-2.113, 4.348, -8.622], [-1.848, 12.221, -8.493], [-1.891, 8.137, -8.425], [1.9, 8.136, -8.373], [-4.102, 12.045, -7.33], [-0.06, 4.065, -7.214], [4.011, 7.984, -7.199], [-4.013, 7.974, -7.098], [-3.949, 3.999, -6.998], [-0.003, 8.034, -6.94], [0.006, 2.021, -5.769], [-0.002, 5.974, -5.661], [0.004, 10.045, -5.606], [-3.987, 6.013, -5.628], [-4.043, 10.076, -5.741], [-4.021, 14.004, -5.754], [-6.02, 6.02, -4.257], [-6.02, 10.033, -4.257], [2.007, 6.02, -4.257], [-2.007, 2.007, -4.257], [-2.007, 6.02, -4.257], [-2.007, 10.033, -4.257], [-6.02, 8.027, -2.838], [-6.02, 12.04, -2.838], [2.007, 8.027, -2.838], [-2.007, 4.013, -2.838], [-2.007, 8.027, -2.838], [-2.007, 12.04, -2.838], [-4.013, 4.013, -1.419], [-4.013, 8.027, -1.419], [-4.013, 12.04, -1.419], [-8.027, 8.027, -1.419], [0.0, 4.013, -1.419], [0.0, 8.027, -1.419], [-4.013, 6.02, 0.0], [-4.013, 10.033, 0.0], [-4.013, 14.047, 0.0], [0.0, 2.007, 0.0], [0.0, 6.02, 0.0], [0.0, 10.033, 0.0], [-2.007, 2.007, 1.419], [-2.007, 6.02, 1.419], [-2.007, 10.033, 1.419], [-6.02, 6.02, 1.419], [-6.02, 10.033, 1.419], [2.007, 6.02, 1.419], [-2.007, 4.013, 2.838], [-2.007, 8.027, 2.838], [-2.007, 12.04, 2.838], [-6.02, 8.027, 2.838], [-6.02, 12.04, 2.838], [2.007, 8.027, 2.838], [-8.027, 8.027, 4.257], [0.0, 4.013, 4.257], [0.0, 8.027, 4.257], [-4.013, 4.013, 4.257], [-4.013, 8.027, 4.257], [-4.013, 12.04, 4.257], [-0.002, 2.01, 5.677], [-0.002, 6.03, 5.689], [-0.006, 10.032, 5.713], [-4.019, 6.014, 5.679], [-4.013, 10.03, 5.678], [-4.022, 14.042, 5.666], [-2.023, 13.982, 7.086], [-6.02, 10.028, 7.089], [2.014, 6.044, 7.108], [-2.017, 6.042, 7.115], [-1.987, 1.994, 7.136], [-2.036, 10.043, 7.149], [-6.157, 7.974, 8.444], [-5.893, 12.052, 8.496], [-1.876, 4.029, 8.529], [-2.146, 8.036, 8.584], [1.946, 8.022, 8.606], [-1.958, 12.03, 8.618], [-4.256, 7.963, 9.918], [0.183, 4.04, 9.915], [-3.864, 3.967, 9.941], [-0.13, 8.041, 9.975], [-3.974, 12.27, 10.038], [3.983, 7.965, 10.034], [-4.323, 5.927, 11.304], [0.434, 2.04, 11.348], [0.283, 6.069, 11.363], [0.122, 10.024, 11.398], [-5.08, 9.502, 11.664], [-4.016, 14.237, 11.901], [-4.059, 11.596, 12.4], [2.069, 9.306, 12.759], [-1.736, 10.757, 12.844], [-1.909, 13.332, 13.085], [1.906, 6.868, 13.144], [-3.072, 6.743, 13.224], [1.812, 4.366, 13.234], [-1.028, 5.37, 13.283], [-6.031, 7.784, 13.428], [-0.323, 2.985, 13.528], [-3.473, 9.108, 13.629], [2.403, 8.977, 15.118], [-2.368, 11.21, 15.143], [0.568, 5.16, 15.2], [-4.518, 6.955, 15.215], [-3.169, 3.977, 15.352], [-0.809, 8.132, 15.356], [-4.015, 14.094, 15.435], [-5.961, 10.102, 15.512], [-0.562, 3.051, 16.595], [-3.394, 9.072, 16.632], [1.549, 7.058, 16.835], [-1.509, 13.11, 16.849], [-1.221, 10.567, 17.551], [-3.221, 6.589, 17.578], [-0.217, 0.565, 17.555], [1.772, 4.536, 17.593], [1.3, 9.588, 17.559], [-0.734, 5.532, 17.574], [-5.724, 7.602, 17.617], [-3.735, 11.566, 17.571], [-3.006, 4.072, 18.364], [-0.956, 8.057, 18.373], [-6.016, 10.084, 18.477], [-3.985, 14.093, 18.451], [-0.49, 3.054, 19.882], [1.528, 7.083, 19.997], [-3.51, 9.075, 19.859], [-1.469, 13.119, 19.98], [0.065, 10.072, 19.906], [-1.993, 6.061, 19.91], [-7.028, 8.082, 19.972], [-5.01, 12.087, 19.955], [-2.906, 4.02, 21.397], [-0.984, 8.077, 21.356], [-6.039, 10.1, 21.484], [-4.052, 14.118, 21.447], [1.267, 9.536, 22.36], [-0.724, 5.586, 22.295], [-5.775, 7.575, 22.344], [-3.723, 11.61, 22.281], [-0.251, 0.54, 22.367], [1.807, 4.573, 22.398], [-3.261, 6.55, 22.263], [-1.224, 10.607, 22.222]]}, "structure_relaxed_in_r2scan": {"lattice_angstrom": [[4.013, 8.027, 0.0], [-8.027, 8.027, 0.0], [1.559, -5.285, 38.699]], "species": ["Pt", "Pt", "Pt", "Pt", "La", "La", "La", "La", "Ge", "Pt", "Pt", "Pt", "Ge", "Pt", "Ge", "Ge", "Ge", "Ge", "Ge", "Pt", "La", "Pt", "Ge", "Pt", "Pt", "Ge", "Ge", "Ge", "La", "Ge", "Ge", "Ge", "Ge", "Ge", "Ge", "Ge", "Ge", "Ge", "Ge", "Ge", "Ge", "Ge", "Ge", "Ge", "Ge", "Ge", "Ge", "Ge", "Ge", "Ge", "Ge", "Ge", "Ge", "Ge", "Ge", "Ge", "Ge", "Ge", "Ge", "Ge", "Ge", "Ge", "Ge", "Ge", "Ge", "Ge", "Ge", "Ge", "Ge", "Ge", "Ge", "Ge", "Ge", "Ge", "Ge", "Ge", "Ge", "Ge", "Ge", "Ge", "Ge", "Ge", "Ge", "Ge", "Ge", "Ge", "Ge", "Ge", "Ge", "Ge", "Ge", "Ge", "Ge", "Ge", "Ge", "Ge", "Ge", "Ge", "Ge", "Ge", "Ge", "Ge", "Ge", "Ge", "Ge", "Ge", "Ge", "Ge", "Ge", "Ge", "Ge", "Ge", "Ge", "Ge", "Ge", "Ge", "Ge", "Ge", "Ge", "Ge", "Pt", "Ge", "Ge", "Pt", "Pt", "Ge", "Ge", "Ge", "Ge", "Pt", "Pt", "Pt", "Pt", "Pt", "Pt", "La", "La", "La", "La", "Pt", "Pt", "Pt", "Pt", "Pt", "Pt", "Pt", "Pt", "Pt", "Pt", "Pt", "Pt", "Pt", "Pt", "Pt", "Pt", "La", "La", "La", "La", "Pt", "Pt", "Pt", "Pt", "Pt", "Pt", "Pt", "Pt", "Pt", "Pt", "Pt", "Pt", "Pt", "Pt", "Pt", "Pt"], "cartesian_positions_angstrom": [[2.907, 6.335, -15.732], [0.958, 2.338, -15.565], [-1.963, 8.353, -15.573], [-4.14, 4.298, -15.236], [-2.731, 13.474, -14.446], [-4.582, 9.407, -14.372], [-1.593, 3.112, -14.266], [0.504, 7.183, -14.182], [-1.037, 10.252, -14.116], [0.038, 0.284, -14.039], [-3.025, 6.396, -13.983], [2.104, 4.297, -13.927], [-1.554, 5.44, -12.19], [-2.535, 10.353, -12.156], [-6.374, 8.121, -12.13], [-3.274, 7.797, -12.012], [-4.236, 12.091, -12.042], [0.693, 4.128, -11.968], [2.728, 8.716, -12.003], [0.356, 9.578, -11.679], [-4.528, 4.628, -11.738], [-4.232, 14.494, -11.42], [-0.274, 7.165, -10.916], [0.483, 2.044, -10.683], [-2.599, 6.354, -10.021], [1.824, 6.182, -9.94], [-1.373, 10.137, -9.932], [-1.972, 2.174, -9.831], [-4.479, 9.52, -9.704], [-7.13, 7.727, -9.575], [-4.967, 6.517, -9.054], [1.727, 3.932, -8.89], [-2.104, 4.344, -8.592], [-1.852, 12.215, -8.484], [-1.881, 8.114, -8.444], [1.892, 8.15, -8.393], [-4.105, 12.018, -7.315], [-0.063, 4.054, -7.199], [3.978, 8.007, -7.186], [-3.97, 7.942, -7.056], [-3.941, 3.978, -6.996], [-0.003, 8.037, -6.949], [0.011, 2.03, -5.752], [0.0, 5.972, -5.661], [0.001, 10.035, -5.604], [-3.984, 5.977, -5.611], [-4.044, 10.057, -5.726], [-4.021, 14.005, -5.764], [-6.02, 6.02, -4.257], [-6.02, 10.033, -4.257], [2.007, 6.02, -4.257], [-2.007, 2.007, -4.257], [-2.007, 6.02, -4.257], [-2.007, 10.033, -4.257], [-6.02, 8.027, -2.838], [-6.02, 12.04, -2.838], [2.007, 8.027, -2.838], [-2.007, 4.013, -2.838], [-2.007, 8.027, -2.838], [-2.007, 12.04, -2.838], [-4.013, 4.013, -1.419], [-4.013, 8.027, -1.419], [-4.013, 12.04, -1.419], [-8.027, 8.027, -1.419], [0.0, 4.013, -1.419], [0.0, 8.027, -1.419], [-4.013, 6.02, 0.0], [-4.013, 10.033, 0.0], [-4.013, 14.047, 0.0], [0.0, 2.007, 0.0], [0.0, 6.02, 0.0], [0.0, 10.033, 0.0], [-2.007, 2.007, 1.419], [-2.007, 6.02, 1.419], [-2.007, 10.033, 1.419], [-6.02, 6.02, 1.419], [-6.02, 10.033, 1.419], [2.007, 6.02, 1.419], [-2.007, 4.013, 2.838], [-2.007, 8.027, 2.838], [-2.007, 12.04, 2.838], [-6.02, 8.027, 2.838], [-6.02, 12.04, 2.838], [2.007, 8.027, 2.838], [-8.027, 8.027, 4.257], [0.0, 4.013, 4.257], [0.0, 8.027, 4.257], [-4.013, 4.013, 4.257], [-4.013, 8.027, 4.257], [-4.013, 12.04, 4.257], [0.002, 2.01, 5.674], [-0.004, 6.031, 5.683], [-0.005, 10.033, 5.713], [-4.02, 6.016, 5.673], [-4.014, 10.029, 5.674], [-4.024, 14.043, 5.664], [-2.026, 13.991, 7.073], [-6.019, 10.024, 7.082], [2.011, 6.048, 7.096], [-2.02, 6.052, 7.1], [-1.981, 2.005, 7.125], [-2.039, 10.045, 7.136], [-6.15, 7.969, 8.441], [-5.916, 12.054, 8.483], [-1.893, 4.047, 8.5], [-2.141, 8.041, 8.564], [1.943, 8.03, 8.584], [-1.966, 12.037, 8.598], [-4.236, 7.95, 9.908], [0.148, 4.074, 9.891], [-3.874, 3.978, 9.92], [-0.126, 8.062, 9.955], [-3.985, 12.307, 10.009], [3.966, 7.99, 10.021], [-4.27, 5.929, 11.311], [0.466, 2.065, 11.293], [0.251, 6.091, 11.342], [0.124, 10.044, 11.386], [-5.08, 9.513, 11.612], [-4.03, 14.245, 11.872], [-4.057, 11.603, 12.362], [2.071, 9.297, 12.751], [-1.73, 10.796, 12.83], [-1.917, 13.351, 13.074], [1.87, 6.858, 13.16], [-3.029, 6.773, 13.24], [1.839, 4.367, 13.228], [-1.023, 5.349, 13.279], [-6.003, 7.807, 13.4], [-0.274, 2.956, 13.473], [-3.458, 9.135, 13.59], [2.381, 8.982, 15.114], [-2.335, 11.182, 15.147], [0.564, 5.116, 15.205], [-4.507, 6.968, 15.207], [-3.151, 3.986, 15.371], [-0.816, 8.123, 15.375], [-3.999, 14.086, 15.449], [-5.957, 10.1, 15.513], [-0.577, 3.028, 16.608], [-3.397, 9.088, 16.654], [1.554, 7.042, 16.828], [-1.497, 13.107, 16.844], [-1.221, 10.566, 17.556], [-3.222, 6.586, 17.556], [-0.215, 0.544, 17.525], [1.756, 4.524, 17.59], [1.29, 9.569, 17.567], [-0.747, 5.53, 17.535], [-5.717, 7.593, 17.618], [-3.74, 11.591, 17.544], [-3.0, 4.062, 18.371], [-0.951, 8.045, 18.383], [-6.003, 10.078, 18.461], [-3.987, 14.099, 18.468], [-0.476, 3.039, 19.864], [1.527, 7.07, 19.994], [-3.49, 9.078, 19.845], [-1.464, 13.104, 19.963], [0.04, 10.073, 19.907], [-1.999, 6.057, 19.897], [-7.034, 8.096, 19.969], [-4.995, 12.093, 19.949], [-2.904, 4.013, 21.397], [-0.996, 8.07, 21.367], [-6.005, 10.092, 21.472], [-4.021, 14.112, 21.466], [1.248, 9.522, 22.341], [-0.722, 5.577, 22.279], [-5.778, 7.574, 22.353], [-3.728, 11.608, 22.294], [-0.256, 0.531, 22.361], [1.815, 4.571, 22.376], [-3.267, 6.529, 22.27], [-1.231, 10.606, 22.228]]}}], "notes_on_the_results": {"notes": ["at hole barriers under 0.02 eV the Fermi level is inside r²SCAN's own valence band, whose holes may hold the barrier up", "in all of its cells the two crystals have mixed, so the interface isn't abrupt: the barrier there is that of the mixed layer found, and not of the contact's own crystal and face, and the interface energy includes the heat of that reaction, as far as this thin cell and short search let it go", "the search could add or remove atoms at the chemical potentials given, as if from a reservoir, and the interface energy includes what that gained; had the two crystals been their only source, with pure elements left over, the same cells would give 0.43 J/m², or less if those elements reacted in turn"]}, "run_times": ["structure search with the learned potential PET-MAD, 4 runs (141 to 175 atoms): 578 to 844 s each on 16 vCPUs (AMD EPYC).", "r²SCAN relaxation in our DFT code, 3 runs (141 to 169 atoms): 175 to 707 s each on 16 vCPUs (Intel Xeon).", "r²SCAN single point in our DFT code (141 atoms): 933 s on 60 vCPUs (Intel Xeon).", "r²SCAN single point in our DFT code, 3 runs (159 to 175 atoms): 175 to 333 s each on 60 vCPUs (AMD EPYC, Intel Xeon).", "r²SCAN relaxation in our DFT code (175 atoms): 262 s on 60 vCPUs (AMD EPYC)."]}